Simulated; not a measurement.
{"formula": "CuNbS3", "space_group": "Pnma", "property": "point defect", "of": {"defect": "Ti on Nb's site"}, "method": {"name": "HSE06 supercell at one k-point, with the atoms held where r²SCAN left them after a search in PBEsol, and corrected for its size", "program": "VASP 6.6.1, with our DFT code for the band gap and the permittivities, and pydefect 0.10.1 for the correction"}, "notes": ["Where Ti has a partly filled d or f shell, its levels are less sure, since its structures and spins come from semilocal functionals, and a hybrid too can misplace such a shell.", "Only the nearest neighbours are listed, so longer bonds may be left out.", "The remaining notes are on the crystal's structure and ground state.", "r²SCAN puts Cu's and Ag's filled d levels too high, so such a compound's gap is typically 0.6 to 1.1 eV too narrow, and can close."], "caution": "Some of these results are doubtful; see the notes after them.", "structure": {"cell": {"a": 9.542, "b": 3.512, "c": 11.926}, "sites": [["Cu", "4c", 0.2287, 0.25, 0.2132], ["Nb", "4c", 0.3944, 0.25, 0.8657], ["S", "4c", 0.277, 0.25, 0.3988], ["S", "4c", 0.4182, 0.25, 0.0986], ["S", "4c", 0.4157, 0.25, 0.6748]], "relaxed_in": "r²SCAN", "starting_structure": "a calculated one from the Open Quantum Materials Database"}, "values": {"host_band_gap_eV": 1.01, "stable_charges": [0, -1], "transition_levels": [{"charges": "0/-1", "above_valence_band_eV": null, "below_conduction_band_eV": null}]}, "ground_state": {"method": "r²SCAN", "program": "our DFT code", "energy_above_hull_meV_per_atom": 0, "magnetic_order": "none"}, "notes_on_the_results": {"notes": ["Charges from +1 to −1 were calculated, in a supercell of 60 atoms whose images lie 9.5 Å apart. There, at one mean-value k-point, away from Γ, VASP relaxed ten defect structures with PBEsol, and then, with r²SCAN, the best at each charge that the defect held. A relaxation stops, often at its first step in the second functional, once it is predicted to gain under 4 meV more in the first or 8 meV in the second, and that gain is counted. One that runs out of steps may have up to 50 meV left. The size correction (after Kumagai and Oba) uses a static permittivity of 9 to 55 by axis, from our DFT code's perturbation theory with r²SCAN. That functional gives this crystal a direct gap of only 0.54 eV, so the permittivity is a rough one, from a coarse k-mesh that avoids the points of high symmetry.", "VASP then ran HSE06 on three of the defect's structures and on the perfect cell, with the atoms held. Those are the states that were stable in r²SCAN or might become so, with any other spin that lay lowest in PBEsol but that neither of the two could hold, and the hybrid hasn't tested any other charge. The valence-band top is the perfect cell's highest level, moved by r²SCAN's step from its k-point to the true top, and the gap of 1.0 eV is HSE06's by our DFT code.", "A carrier is widely spread in the hybrid. In so small a cell its exchange with itself and the size correction then make its level too deep, so that isn't settled. In our tests such acceptors came out 0.15 to 0.35 eV deeper than measured.", "As the Fermi level rises through the gap, the defect's charge goes from 0 to −1. (0/−1) isn't settled, and came out 0.13 eV above the valence-band top and 0.88 eV below the conduction-band bottom. No positive state was found to be stable in the gap (though the crossing (+1/0) lies only 0.10 eV inside the valence band).", "Counting from the valence-band top, the study from r²SCAN's energies, in the same gap, has (0/−1) shallow, about 0.039 eV from the valence-band top by a hydrogen-like model.", "At a charge of −1, it has 6 S at 2.25 to 2.78 Å and 2 Cu at 2.81 Å, where Nb had 6 S at 2.29 to 2.79 Å and 2 Cu at 2.79 Å. At a charge of 0, with one unpaired electron and 44% of the atoms' spin on two S and three Cu, it has 6 S at 2.26 to 2.77 Å and 2 Cu at 2.83 Å, where Nb had 6 S at 2.29 to 2.79 Å and 2 Cu at 2.79 Å.", "At a charge of 0 a carrier has a wide orbital, which in so small a cell gains up to 0.11 eV too much by exchange with itself, so it may be bound that much less."], "on_the_method": {"known_error": "Only two deep acceptors' levels were checked, which were 0.06 and 0.13 eV deeper than measured."}}, "run_times": {"this_property": ["Our DFT code, r²SCAN single point (20 atoms, 24 k-points): 18 s on 4 vCPUs (Intel Xeon).", "Our DFT code, HSE06 single point with band energies (20 atoms, 48 k-points, bands at 3 k-points): 2.5 min on 32 vCPUs (Intel Xeon).", "Our DFT code, r²SCAN single point with band energies (20 atoms, 48 k-points, bands at 4 k-points): 21 s on 4 vCPUs (Intel Xeon).", "Our DFT code, r²SCAN DFPT permittivity and Born charges with their ground state (20 atoms, 24 k-points): 5.8 min on 16 vCPUs (Intel Xeon).", "Our DFT code, r²SCAN DFPT Γ-point phonons with their ground state (20 atoms, 24 k-points): 45 min on 16 vCPUs (Intel Xeon).", "pydefect, finite-size charge corrections, 13 runs: 2 to 4 s each on 4 vCPUs, summing to 31 s.", "Its runs, timed or not, include those on the perfect crystal, and the semilocal search for the defect's structures."]}}